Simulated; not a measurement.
{"formula": "K2AlF5", "space_group": "P4/mmm", "property": "infrared spectrum", "method": {"name": "r²SCAN, from the harmonic vibrations at Γ and the Born charges", "program": "dft", "known_error": "In our tests of r²SCAN on 200 measured infrared and Raman lines of 41 crystals, half of the frequencies were within 1.6% and nine in ten within 7%, soft ones worst, but no intensity was compared with a measurement."}, "notes": ["Only a few kinds of bond are examined in naming a mode's motion, so it may also stretch others.", "The lines are at their harmonic, transverse frequencies. Stability away from Γ wasn't calculated. Intensities are areas, averaged over directions and for a mole of the formula as it's written. A relative one has the largest as 100, and is null where symmetry forbids the line. Brackets give the direction of the field that is absorbed. Only the main shares of the kinetic energy are given.", "The remaining notes are on the crystal's structure and ground state.", "A real form can lie above another if it is made at high pressure or temperature. DFT can also misrank two forms, as r²SCAN puts rutile above anatase, and hcp Co above bcc.", "The gap of a halide in r²SCAN is typically 25 to 35% too narrow, by our tests."], "caution": "The crystal's structure or ground state is in some doubt; see the notes after the results.", "values": {"infrared_active_lines": 8, "strongest_line_cm-1": 638, "its_intensity_km_per_mol": 699, "total_intensity_km_per_mol": 1780, "highest_polar_longitudinal_frequency_cm-1": 702, "lines": [{"frequency_cm-1": 99, "symmetry": "Eu (⊥ c)", "relative_intensity": 5, "raman_active": false, "kinetic_energy": "K 82%"}, {"frequency_cm-1": 101, "symmetry": "B2u", "relative_intensity": null, "raman_active": false, "kinetic_energy": "K 100%"}, {"frequency_cm-1": 103, "symmetry": "A2g", "relative_intensity": null, "raman_active": false, "kinetic_energy": "F 100%"}, {"frequency_cm-1": 134, "symmetry": "A2u (∥ c)", "relative_intensity": 19, "raman_active": false, "kinetic_energy": "K 61%, F 31%"}, {"frequency_cm-1": 159, "symmetry": "Eu (⊥ c)", "relative_intensity": 30, "raman_active": false, "kinetic_energy": "K 76%, F 22%"}, {"frequency_cm-1": 194, "symmetry": "B1u", "relative_intensity": null, "raman_active": false, "kinetic_energy": "F 100%"}, {"frequency_cm-1": 225, "symmetry": "Eg", "relative_intensity": null, "raman_active": true, "kinetic_energy": "F 100%"}, {"frequency_cm-1": 237, "symmetry": "Eu (⊥ c)", "relative_intensity": 4, "raman_active": false, "kinetic_energy": "F 99%"}, {"frequency_cm-1": 343, "symmetry": "A2u (∥ c)", "relative_intensity": 51, "raman_active": false, "kinetic_energy": "Al 62%, F 37%"}, {"frequency_cm-1": 360, "symmetry": "B1g", "relative_intensity": null, "raman_active": true, "kinetic_energy": "F 100%"}, {"frequency_cm-1": 388, "symmetry": "Eu (⊥ c)", "relative_intensity": 14, "raman_active": false, "kinetic_energy": "F 82%, Al 16%"}, {"frequency_cm-1": 401, "symmetry": "B2g", "relative_intensity": null, "raman_active": true, "kinetic_energy": "F 100%", "motion": "stretches Al–F"}, {"frequency_cm-1": 526, "symmetry": "A1g", "relative_intensity": null, "raman_active": true, "kinetic_energy": "F 100%", "motion": "stretches Al–F"}, {"frequency_cm-1": 579, "symmetry": "A2u (∥ c)", "relative_intensity": 31, "raman_active": false, "kinetic_energy": "F 84%, Al 16%", "motion": "stretches Al–F"}, {"frequency_cm-1": 638, "symmetry": "Eu (⊥ c)", "relative_intensity": 100, "raman_active": false, "kinetic_energy": "Al 62%, F 38%", "motion": "stretches Al–F"}]}, "structure": {"cell": {"a": 5.901, "c": 3.69}, "sites": [["K", "2e", 0, 0.5, 0.5], ["Al", "1a", 0, 0, 0], ["F", "1b", 0, 0, 0.5], ["F", "4j", 0.2142, 0.2142, 0]], "relaxed_in": "r²SCAN", "starting_structure": "a measured one from the Crystallography Open Database"}, "ground_state": {"method": "r²SCAN", "program": "dft", "energy_above_hull_meV_per_atom": 10, "magnetic_order": "none"}, "notes_on_the_results": {"notes": ["By symmetry, the optical modes are A1g + B1g + B2g + Eg, seen in Raman spectra alone; 3A2u + 5Eu, seen in infrared spectra alone; and A2g + B1u + B2u, seen in neither.", "The Born charges, as means over directions and each element's atoms, are 1.15 for K, 2.68 for Al and −1.00 for F. A line's dipole needn't follow from the mean Born charges, since their principal values run from −1.65 to −0.74 for F.", "The remaining notes are on the crystal's structure and ground state.", "The crystal lies 10 meV per atom above another structure of this formula, one built by analogy with a form of K₂FeF₅, in space group Pnma."]}, "run_times": {"this_property": ["r²SCAN DFPT Γ-point phonons, permittivity and Born charges with their ground state (8 atoms, 72 k-points, further k-points of its own for the field's response): 46 s on 4 vCPUs (Intel Xeon)."]}}